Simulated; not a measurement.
{"formula": "Nb2MoO8", "space_group": "P1", "property": "Seebeck coefficient against doping and temperature", "of": {"carriers": "holes"}, "method": {"name": "Boltzmann equation at a constant relaxation time, on HSE06's bands with spin–orbit coupling, as our own script fitted them to its levels and r²SCAN's", "program": "The DFT code and BoltzTraP2 26.3.1", "known_error": "In our only tests with gaps over 1 eV in r²SCAN, on three oxides and TiCoSb, whose gaps reach 2.2 eV, it fell short of all 14 measured coefficients, typically by a third. Our checks add no k-points between the lines that a note describes, so a value can occasionally be off by several times what they show, above all where many bands cross near an edge, as in a supercell."}, "notes": ["Each mass is that of one parabolic band with as many holes and the same conductivity or Seebeck coefficient.", "While one sign of carrier conducts, the coefficient depends on how the relaxation time changes with energy, and not on its length. The second set of values has scattering in proportion to the density of states, which in doped crystals missed measurements by more, nearly always falling short, and sometimes had the wrong sign.", "Doping only moves the Fermi level in the static crystal's bands, which is crude at 10²¹ per cm³. Phonon drag and polarons are left out, and whether the crystal can be so doped or so heated isn't calculated.", "The remaining notes are on the crystal's structure and ground state.", "The gap in r²SCAN is typically 20 to 30% too narrow, by our tests."], "caution": "Some of these results are doubtful; see the notes after them.", "structure": {"cell": {"a": 3.855, "b": 3.982, "c": 10.274, "alpha": 89.59, "beta": 79.19, "gamma": 89.85}, "sites": [["Nb", "1a", 0, 0, 0], ["Nb", "1a", 0.3686, 0.1323, 0.2625], ["Mo", "1a", 0.2764, 0.1532, 0.6317], ["O", "1a", 0.1059, 0.0658, 0.8135], ["O", "1a", 0.238, 0.5828, 0.6315], ["O", "1a", 0.2877, 0.0742, 0.4492], ["O", "1a", 0.3681, 0.5784, 0.2603], ["O", "1a", 0.4761, 0.0607, 0.0486], ["O", "1a", 0.7226, 0.0939, 0.6315], ["O", "1a", 0.8936, 0.072, 0.2135], ["O", "1a", 0.9983, 0.5542, 0.0014]], "relaxed_in": "r²SCAN", "starting_structure": "a calculated one from the Alexandria database"}, "values": {"net_doping_per_cm3": [1e+18, 1e+19, 1e+20, 1e+21], "seebeck_coefficient_microvolt_per_K": {"300 K": [657, 459, 264, 94], "600 K": [740, 542, 344, 157], "900 K": [785, 587, 389, 196]}, "seebeck_coefficient_with_scattering_by_density_of_states_microvolt_per_K": {"300 K": [615, 417, 224, 67], "600 K": [701, 503, 307, 128], "900 K": [751, 553, 356, 168]}, "seebeck_coefficient_by_axis_microvolt_per_K": {"best conducting": {"300 K": [658, 460, 266, 99], "600 K": [746, 548, 351, 165], "900 K": [792, 594, 396, 203]}, "second": {"300 K": [656, 458, 262, 82], "600 K": [723, 524, 326, 133], "900 K": [761, 562, 364, 169]}, "third": {"300 K": [641, 443, 251, 83], "600 K": [725, 527, 330, 146], "900 K": [787, 589, 392, 208]}}, "conductivity_over_relaxation_time_1e18_per_ohm_m_s": {"300 K": [0.013, 0.13, 1.3, 12], "600 K": [0.012, 0.12, 1.2, 11], "900 K": [0.011, 0.11, 1.1, 11]}, "conductivity_over_relaxation_time_by_axis_1e18_per_ohm_m_s": {"best conducting": {"300 K": [0.027, 0.27, 2.7, 26], "600 K": [0.026, 0.26, 2.6, 25], "900 K": [0.025, 0.25, 2.5, 25]}, "second": {"300 K": [0.0098, 0.098, 0.97, 9.0], "600 K": [0.0085, 0.085, 0.84, 7.5], "900 K": [0.0072, 0.072, 0.71, 6.4]}, "third": {"300 K": [0.0013, 0.013, 0.13, 1.1], "600 K": [0.0011, 0.011, 0.11, 0.94], "900 K": [0.00097, 0.0097, 0.096, 0.91]}}, "fermi_level_below_the_valence_band_top_eV": {"300 K": [-0.13, -0.07, -0.01, 0.09], "600 K": [-0.32, -0.2, -0.08, 0.07], "900 K": [-0.53, -0.35, -0.17, 0.04]}, "conductivity_mass_in_electron_masses": {"300 K": [2.2, 2.2, 2.2, 2.4], "600 K": [2.4, 2.4, 2.4, 2.5], "900 K": [2.5, 2.5, 2.6, 2.7]}, "seebeck_mass_in_electron_masses": {"300 K": [3.6, 3.6, 3.5, 3.3], "600 K": [3.4, 3.4, 3.4, 3.3], "900 K": [3.2, 3.2, 3.2, 3.1]}, "highest_power_factor_over_relaxation_time_1e10_W_per_m_K2_s": {"300 K": 12, "600 K": 28, "900 K": 41}, "doping_at_that_power_factor_per_cm3": {"300 K": 4e+20, "600 K": 1e+21, "900 K": 1e+21}, "seebeck_coefficient_at_that_power_factor_microvolt_per_K": {"300 K": 148, "600 K": 157, "900 K": 196}, "gap_of_these_bands_eV": 3.29}, "ground_state": {"method": "r²SCAN", "program": "dft", "energy_above_hull_meV_per_atom": 14, "magnetic_order": "none"}, "notes_on_the_results": {"notes": ["The bands are r²SCAN's, corrected by a fit to HSE06's own levels at 54 k-points. Near the edges the fit misses a point that is left out of it by about 3 meV, on average.", "The bands have a gap of 3.29 eV, against a gap of 2.33 eV in r²SCAN with spin–orbit coupling.", "Within 0.3 eV of their top, the valence bands have maxima at the zone-boundary point k = (0.5, 0.5, 0) (one valley) and at the zone-boundary point k = (0.5, 0.5, 0.5) (one valley, 0.04 eV lower). Here k is in the reciprocal axes of the conventional cell. Valleys with a barrier of under 15 meV between them count as one. Where two bands cross, the interpolation can make the crossing look like a valley.", "The sums count the calculated bands' states within 1.2 eV of the band edges, with BoltzTraP2's limit on the Fermi function's argument (fd._FD_XMAX) set to 60. For the second set, our script finds the mean squared velocity at each energy in bins of 0.005 meV, on up to eight randomly shifted k-meshes.", "BoltzTraP2 interpolated the bands from 1,041 k-points that symmetry leaves distinct, and misses further points near the edges by about 1 meV. The crystal's lattice planes lie up to 10.1 Å apart, so each k-point near a band edge was put on a line of 12 across the zone, at right angles to those planes. As a check, the sums were repeated with lines of half as many, and with a Fourier series that is smoother from one line to the next, each time with other random shifts. That changes the given tables of Seebeck coefficients and conductivities by 4% or less, with a coefficient's size taken as at least 86 μV/K and at most 500.", "The values without an axis are for grains of all orientations side by side. In so low a symmetry the axes are the conductivity's principal ones, which are found anew at each doping and temperature. It can conduct under 5% as well along the third as it does at best, so the coefficient there is of little use.", "The highest power factor is sought among the dopings of 10¹⁷ to 10²¹ per cm³ that give the coefficient the carriers' own sign, and leave the Fermi level within 0.5 eV of the gap. At 600 and 900 K it is still rising at one of those limits."]}, "run_times": {"this_property": ["r²SCAN+SOC single point with band energies, 11 runs (11 atoms, 60 k-points): from 12 s (bands at 4 k-points) to 1.8 min (bands at 132 k-points) on 16 vCPUs, summing to 9.0 min.", "Gaussian-process model of a hybrid's correction to the bands, 3 runs: 2 to 3 s each on 4 vCPUs (AMD EPYC), summing to 8 s.", "HSE06+SOC single point with band energies, 2 runs (11 atoms, 30 k-points, light settings): 2.1 min (bands at 17 k-points) and 3.4 min (bands at 21 k-points) on 16 vCPUs.", "BoltzTraP2, band interpolation and Boltzmann transport, 3 runs (11 atoms, 22 bands): from 57 s (543 irreducible k-points) to 62 s (1,041 irreducible k-points) on 4 vCPUs (AMD EPYC), summing to 3.0 min.", "BoltzTraP2, band interpolation and search for valleys (11 atoms, 22 bands, 389 irreducible k-points): 11 s on 4 vCPUs (AMD EPYC).", "Together these used 4.1 vCPU-hours."]}}